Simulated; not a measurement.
{"material": "amorphous As₂₁Ge₅Te₇₄", "nominal_atomic_percent": {"As": 21.0, "Ge": 5.0, "Te": 74.0}, "how_its_cells_were_made": "A learned potential (a NEP) cooled 6 melts of about 100 atoms (starting temperature 1200 K) at 0.7 K/ps, under 0.3 GPa, and another, PET-MAD, annealed them. VASP, in r²SCAN+rVV10 without spin, then relaxed each glass's atoms and volume at 0 K. The melts were cooled under a load, which was chosen to bring six trial glasses near their measured densities. So fast a quench leaves more disorder than a real glass has, and the composition may really crystallise or unmix.", "cells": 6, "density": {"method": "The volume that VASP's r²SCAN+rVV10 gave after the learned potential's quench.", "known_error": "It was about 4% under the measured density in 32 chalcogenide glasses and films.", "g_per_cm3": 5.48}, "thermal_conductivity": {"method": "Calculated by the harmonic theory of Allen and Feldman, in r²SCAN+rVV10 without spin, by our plane-wave PAW DFT code. That relaxed each cell's atoms again at its volume, to 0.003 eV/Å, and found its force constants by perturbation theory, at 300 eV and Γ. They were interpolated to 4×4×4 wavevectors, with the long-ranged forces of the Born charges. Those forces are left out in cells 1, 2, 3 and 4, and the levels there are smeared by 0.05 eV. A mode's diffusivity sums its couplings to the others by the heat flux, and we gave that sum's delta function a Gaussian's standard deviation of 0.26 to 0.29 meV, which is four spacings of the lower half of the modes. The modes have Bose–Einstein statistics, and the structure is frozen at every temperature. Anharmonicity, the long free paths of sound waves, any electrons' heat and a film's interfaces are left out.", "known_error": "It usually reads low, and it failed its check on changes. For about 35 chalcogenide glasses and films at room temperature, it gave a median of about 0.75 of the measured value, and 0.6 to 1.15 for eight in ten. Most bulk selenides read about 0.7, as did Ge₂Sb₂Te₅, the best-measured film, while one laboratory's films and two Te-rich glasses mostly read high. It followed the changes among bulk Ge–Ga–Se glasses, but among like tellurides it did worse than assuming none. Other temperatures are unchecked, and many such glasses soften or crystallise below 600 K.", "numerical_tests": "In tests on about ten chalcogenide cells, another k-point moved the value at 300 K by up to 4%, and the recommended 500 eV by about 1% at most. Leaving out the Born charges' forces lowered it by 2 to 6%. VASP's force constants, with our own sum, gave 7% more in one cell. Twice the atoms moved GeSe₂'s by −1 ± 3%.", "cautions": ["Some of these results are doubtful; see the notes after them."], "at_300_k_w_per_m_k": 0.128, "its_standard_error_over_the_cells": 0.004, "by_cell_at_300_k_w_per_m_k": {"1": 0.121, "2": 0.127, "3": 0.145, "4": 0.12, "5": 0.129, "6": 0.128}, "thermal_diffusivity_at_300_k_mm2_per_s": 0.11, "by_temperature_w_per_m_k": {"100 K": 0.122, "150 K": 0.126, "200 K": 0.127, "250 K": 0.128, "300 K": 0.128, "400 K": 0.129, "500 K": 0.129, "600 K": 0.129}, "notes_on_the_results": {"cautions": ["In cells 4 and 6, some interpolated modes away from Γ are imaginary, and are left out.", "Cell 1: Its response to a field was very uneven, or off by over 10% by the program's estimate, so it was run again without the field.", "Cell 4: Its response to a field was very uneven, or off by over 10% by the program's estimate, so it was run again without the field.", "Cell 6: It had an imaginary mode of 4.1 cm⁻¹ at Γ, and was pushed along that and relaxed again."]}}, "minimum_thermal_conductivity": {"method": "Cahill and Pohl's formula, for comparison, with the speeds of sound from Voigt's averages of VASP's r²SCAN+rVV10 elastic constants. For those a learned potential proposed how the ions follow a strain.", "known_error": "It reads high. For about 35 chalcogenides, the value at 300 K was a median 1.3 times the measured one, and 1.1 to 2.1 for eight in ten. Such cells' Young's moduli average about 14% under the measured ones, so the speeds are probably a little low.", "longitudinal_and_transverse_speeds_km_per_s": [2.15, 1.16], "at_300_k_w_per_m_k": 0.23, "at_high_temperature_w_per_m_k": 0.24}, "thermodynamics": {"method": "Our harmonic sums over the same r²SCAN+rVV10 modes of our DFT code, at constant volume.", "known_error": "They weren't checked against measurements. They leave out anharmonicity, expansion, the glass transition and the configurational entropy.", "heat_capacity_j_per_g_k": {"100 K": 0.178, "150 K": 0.198, "200 K": 0.206, "250 K": 0.211, "300 K": 0.213, "400 K": 0.216, "500 K": 0.217, "600 K": 0.218}, "vibrational_entropy_at_300_k_j_per_k_and_mole_of_atoms": 48.8, "zero_point_energy_mev_per_atom": 19.0}, "vibrations": {"method": "Our sums over the same harmonic r²SCAN+rVV10 modes and Allen–Feldman diffusivities of our DFT code, with the cells pooled. A participation ratio is 1 where all atoms share a mode's energy equally.", "known_error": "They weren't checked against measurements. In four cells of various glasses, VASP's wavenumbers agreed within about 5 cm⁻¹ (root mean square). So small a cell describes the lowest band poorly, and overstates a localised mode's participation ratio.", "columns": ["per cent of the modes", "their mean diffusivity in mm²/s", "per cent of the conductivity at 300 K", "their mean participation ratio at Γ", "per cent of the infrared intensity at Γ, by the Born charges of cells 5 and 6"], "by_wavenumber_per_cm": {"0 to 20": [4.0, 0.412, 15.4, 0.4, 1.5], "20 to 40": [12.9, 0.245, 29.6, 0.48, 4.7], "40 to 60": [15.6, 0.17, 24.8, 0.45, 9.7], "60 to 80": [15.7, 0.12, 17.5, 0.42, 14.9], "80 to 100": [10.4, 0.072, 6.9, 0.32, 14.7], "100 to 120": [5.6, 0.029, 1.5, 0.14, 10.7], "120 to 140": [5.5, 0.024, 1.2, 0.12, 8.5], "140 to 160": [6.1, 0.016, 0.9, 0.09, 7.2], "160 to 180": [7.2, 0.015, 0.9, 0.1, 10.2], "180 to 200": [6.7, 0.012, 0.7, 0.08, 7.4], "200 to 220": [6.2, 0.008, 0.4, 0.06, 6.5], "220 to 240": [3.2, 0.004, 0.1, 0.04, 3.7], "240 to 260": [0.8, 0.001, 0.0, 0.03, 0.3], "260 to 280": [0.1, 0.0, 0.0, 0.02, 0.0]}}, "run_times": ["r²SCAN+rVV10 relaxation, perturbation theory with a field and Allen–Feldman sums in our DFT code, 4 runs (97 to 103 atoms): 1,249 to 7,739 s each on 16 vCPUs (AMD EPYC).", "r²SCAN+rVV10 relaxation, perturbation theory and Allen–Feldman sums in our DFT code, 4 runs (97 to 103 atoms): 1,031 to 3,967 s each on 16 vCPUs (AMD EPYC)."]}